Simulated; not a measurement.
{"series": "Al(C2H5)3Cl* + RuCl3* → Al(C2H5)2Cl* + Ru(C2H5)Cl3*, on the clean faces of conductors", "what_changes": "the face", "about": "These values are gathered from the members' own records, and the series may have further members that aren't given here. A pair of members is compared in the methods that have both. The methods disagree on it if two put it in opposite orders, each by more than any stated margin, and it's otherwise too close to tell if one is within that margin. Signs are counted likewise. A percentage is null where the mean size is within the margin. Agreement between methods doesn't show that they're right.", "quantities": [{"quantity": "the reaction's energy, in eV", "methods_and_checks": ["Plane-wave PAW DFT. rev-vdW-DF2 made the structures and vibrations, from starts that learned potentials proposed, and r²SCAN+rVV10, optB88-vdW and RPBE are single points on those structures. optB88-vdW is close kin to rev-vdW-DF2, so their agreement shows little, and RPBE has no dispersion, so it binds large fragments too weakly. A star marks what is adsorbed. Each fragment is alone in its cell on a clean face, where a film that grows is crowded and rough. Energies are electronic, with no zero-point energy unless they say so. Against 9 binding energies of H, O and small molecules on Ru, Rh and Ir, derived from measurements, the mean absolute error was 0.33 eV (29% of the mean size) in rev-vdW-DF2, 0.49 (43%) in r²SCAN+rVV10, 0.33 (29%) in optB88-vdW and 0.29 (25%) in RPBE. In rev-vdW-DF2, all of them were too strong. RPBE's error is mostly that of NH₃ and two alkanes, which it binds too weakly or not at all. In rev-vdW-DF2, 7 differences between them of over 0.2 eV (0.61 on average) were 25% off, and 100% had the right sign. So rev-vdW-DF2 missed our pass mark (0.2 eV and 25%, with differences under 50% off and 85% right in sign). Trends between faces are barely tested. No measured case had a halogen, a precursor or a large ligand, or was on Mo or a compound. In all 26 whole reactions that were checked against tabulated enthalpies (of metal halides, carbonyls and RuO₄), all four methods put the way from the gaseous precursor to the film too far uphill, by a mean 1.6 to 1.9 eV a molecule (47% to 57% of the mean size). Their spread doesn't show this error, and how it's shared among the steps is unknown."], "members": [{"member": "RuAl(100)", "note": "Al(C2H5)3Cl* has a pose 0.18 eV lower in rev-vdW-DF2 that counts as broken, though its Al–C distance is only 2.81 Å, so its energy depends on where a bond is taken to end. RuCl3* is 0.34 eV higher in rev-vdW-DF2 in the lowest pose found with no bond past the usual limit.", "rev-vdW-DF2": -1.0, "r²SCAN+rVV10": -1.36, "optB88-vdW": -0.8, "RPBE": -0.42}, {"member": "RuAl(110)", "note": "Al(C2H5)3Cl* is 0.15 eV higher in rev-vdW-DF2 in the lowest pose found with no bond past the usual limit.", "rev-vdW-DF2": -1.65, "r²SCAN+rVV10": -1.86, "optB88-vdW": -1.67, "RPBE": -1.5}]}, {"quantity": "the barrier, as the rise from the reactants to the highest of them, the top and the products, in eV"}]}